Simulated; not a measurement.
{"formula": "Ti2NbIn", "space_group": "Cmcm", "property": "relaxed structure and formation energy", "method": {"name": "r²SCAN", "program": "dft", "known_error": "On alloys and other crystals with few anions or none in our tests, it missed measured formation enthalpies by 0.05 eV per atom and volumes by 1.5% on average. Its competing phases and elements may have used any of our builds. Put on one zero, their energies agreed within 0.13 meV per atom in nine of ten, but about one magnetic run in fifty ended in another state."}, "notes": ["A learned potential took the relaxation's first steps, and DFT finished it. No distortion of lower symmetry was looked for, except any that an order of spins or orbitals brings, so the crystal may be unstable against one.", "The hull is built from a list of measured and predicted phases of these elements, in the same method. Most of those were relaxed by a learned potential and then loosely by DFT, which in a few left the potential's cell as it was.", "In our tests the cohesive energies of 22 transition metals missed by 0.4 eV per atom on average, and a compound carries its elements' errors in proportion.", "The states at the Fermi level are averaged over about 0.1 eV.", "The formation energy is relative to ω-Ti (lower in r²SCAN than its usual form), bcc Nb and tetragonal In.", "Our list of phases has no other structure of this formula, so none was compared."], "values": {"formation_energy_eV_per_atom": -0.197, "energy_above_hull_meV_per_atom": 0, "cohesive_energy_eV_per_atom": 4.75, "band_gap_eV": 0.0, "states_at_fermi_level_per_eV_per_atom": 0.97, "unenhanced_sommerfeld_coefficient_mJ_per_K2_per_mol_of_atoms": 2.28, "density_g_per_cm3": 6.96, "volume_Å3_per_atom": 18.1, "magnetic_order": "none", "dimensions_of_bonding": 3, "is_polar": false, "nearest_neighbours_Å": {"Ti–Nb": 2.74, "Ti–In": 2.84}, "neighbours": {"Ti": "4 Nb (1 at 2.74, 2 at 2.87 and 1 at 3.04 Å), 4 In (1 at 2.84, 2 at 2.90 and 1 at 2.94 Å) and 4 Ti (2 at 3.06, 1 at 3.11 and 1 at 3.13 Å) [anticuboctahedron]", "Nb": "8 Ti (2 at 2.74, 4 at 2.87 and 2 at 3.04 Å), 4 In (2 at 3.13 and 2 at 3.14 Å) and 2 Nb at 3.51 Å", "In": "8 Ti (2 at 2.84, 4 at 2.90 and 2 at 2.94 Å) and 4 Nb (2 at 3.13 and 2 at 3.14 Å) [anticuboctahedron]"}, "shortest_distances_of_other_pairs_Å": {"In–In": 3.88}, "lowest_mixture_of_other_formulas": [{"formula": "Ti3NbIn2", "space_group": "Cmmm", "share_of_atoms": 0.5, "formation_energy_eV_per_atom": -0.23, "structure_is_from": "Alexandria"}, {"formula": "Ti3In", "space_group": "I4/mmm", "share_of_atoms": 0.333, "formation_energy_eV_per_atom": -0.197, "structure_is_from": "the Materials Project"}, {"formula": "Nb", "share_of_atoms": 0.167}], "energy_above_that_mixture_meV_per_atom": -17}, "structure": {"cell": {"a": 6.246, "b": 9.726, "c": 4.766}, "sites": [["Ti", "8g", 0.2508, 0.0987, 0.25], ["Nb", "4c", 0, 0.8672, 0.25], ["In", "4c", 0, 0.3425, 0.25]], "relaxed_in": "r²SCAN", "before_relaxation": {"source": "a guess, made by putting other elements into another crystal's structure, and relaxing or resizing it with learned potentials", "space_group": "Cmcm", "cell": {"a": 6.219, "b": 9.74, "c": 4.751}, "sites": [["Ti", "8g", 0.2498, 0.1014, 0.25], ["Nb", "4c", 0, 0.8655, 0.25], ["In", "4c", 0, 0.3447, 0.25]]}}, "notes_on_the_results": {"notes": ["The relaxed crystal is itself among the listed phases, one built by analogy with a form of Ti₂NbAl.", "No lower state came from starting with parallel or opposed spins."]}, "run_times": {"relaxation_and_ground_state": ["The learned potential PET-MAD, first guess at the structure, which DFT may not use (8 atoms): 11 s on 4 vCPUs (AMD EPYC).", "r²SCAN single point, 14 runs (8 atoms): from 8 s (216 k-points, light settings) to 30 s (216 k-points, spin-polarised, light settings) on 4 vCPUs, summing to 4.8 min.", "r²SCAN single point, 3 runs (16 atoms, 108 k-points, spin-polarised, light settings): 11 s each on 16 vCPUs (AMD EPYC), summing to 33 s.", "r²SCAN relaxation (8 atoms, 256 k-points, 5 steps): 11 s on 16 vCPUs (AMD EPYC).", "r²SCAN single point with band energies (8 atoms, 336 k-points, bands at 274 k-points): 9 s on 16 vCPUs (AMD EPYC).", "Together these used 34 vCPU-minutes."]}}